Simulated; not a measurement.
{"material": "amorphous Ge₇₃Ga₁₈Ta₉ oxide", "nominal_atomic_percent": {"Ga": 6.09, "Ge": 24.7, "O": 66.16, "Ta": 3.05}, "how_its_cells_were_made": "The learned potential PET-MAD-S 1.6 cooled 6 melts of about 100 atoms (starting temperature 3200 to 3600 K) at 71 to 79 K/ps, with its pressure corrected to DFT's, to 45% of their starting temperature, and then to 300 K in a few ps. VASP, in r²SCAN+rVV10 without spin, then relaxed each glass's atoms and volume at 0 K. Springs kept the hot anions from pairing. So fast a quench leaves more disorder than a real glass has, and the composition may really crystallise or unmix.", "cells": 6, "density": {"method": "The volume that VASP's r²SCAN+rVV10 gave after the learned potential's quench.", "known_error": "It was 4% from the measured density (root mean square) in 45 oxide glasses and dense films.", "g_per_cm3": 4.22}, "thermal_conductivity": {"method": "Calculated by the harmonic theory of Allen and Feldman, in r²SCAN+rVV10 without spin, by our plane-wave PAW DFT code. That relaxed each cell's atoms again at its volume, to 0.003 eV/Å, and found its force constants by perturbation theory, at 500 eV and Γ. They were interpolated to 4×4×4 wavevectors, with the long-ranged forces of the Born charges. A mode's diffusivity sums its couplings to the others by the heat flux, and we gave that sum's delta function a Gaussian's standard deviation of 1 to 1.1 meV, which is four spacings of the lower half of the modes. The modes have Bose–Einstein statistics, and the structure is frozen at every temperature. Anharmonicity, the long free paths of sound waves, any electrons' heat and a film's interfaces are left out.", "known_error": "It usually reads low, and it failed its check on films. For about 55 bulk oxide glasses at room temperature, it gave a median 0.8 of the measured value, and 0.65 to 1.1 for eight in ten. About a quarter of those were measured as diffusivities, which we multiplied by our own heat capacities. For 19 oxide and nitride films the median was 0.8 too, but that range was 0.5 to 1.6, and it predicted the changes between one laboratory's films no better than assuming none. In–Zn and In–Ga–Zn oxides read 0.45 to 0.75, and no oxide of Hf or Zr could be checked. Other temperatures are nearly unchecked, and the cold values can be much lower still, as Si₃N₄'s was at 100 K.", "numerical_tests": "In tests on three to fourteen oxide cells each, other k-points, a higher cutoff or HSE06 moved the value at 300 K by under 2%. Twice the atoms moved Al₂O₃'s by 2%, and SiO₂'s by −1 ± 8%. VASP's force constants, with our own sum, agreed within 3% in two cells.", "cautions": ["Some of these results are doubtful; see the notes after them."], "at_300_k_w_per_m_k": 0.559, "its_standard_error_over_the_cells": 0.01, "by_cell_at_300_k_w_per_m_k": {"1": 0.559, "2": 0.528, "3": 0.594, "4": 0.538, "5": 0.583, "6": 0.55}, "thermal_diffusivity_at_300_k_mm2_per_s": 0.286, "by_temperature_w_per_m_k": {"100 K": 0.348, "150 K": 0.438, "200 K": 0.493, "250 K": 0.531, "300 K": 0.559, "400 K": 0.596, "500 K": 0.618, "600 K": 0.632}, "notes_on_the_results": {"cautions": ["In cells 4 and 6, some interpolated modes away from Γ are imaginary, and are left out."]}}, "minimum_thermal_conductivity": {"method": "Cahill and Pohl's formula, for comparison, with the speeds of sound from Voigt's averages of VASP's r²SCAN+rVV10 elastic constants. For those a learned potential proposed how the ions follow a strain.", "known_error": "For about 75 oxides and nitrides, the value at 300 K was a median 1.0 times the measured one, and 0.7 to 1.6 for eight in ten. Such cells' Young's moduli average about a fifth under the measured ones, so the speeds are probably a tenth low.", "longitudinal_and_transverse_speeds_km_per_s": [3.73, 2.17], "at_300_k_w_per_m_k": 0.69, "at_high_temperature_w_per_m_k": 0.74}, "thermodynamics": {"method": "Our harmonic sums over the same r²SCAN+rVV10 modes of our DFT code, at constant volume.", "known_error": "They weren't checked against measurements. They leave out anharmonicity, expansion, the glass transition and the configurational entropy.", "heat_capacity_j_per_g_k": {"100 K": 0.206, "150 K": 0.295, "200 K": 0.365, "250 K": 0.42, "300 K": 0.463, "400 K": 0.524, "500 K": 0.561, "600 K": 0.585}, "vibrational_entropy_at_300_k_j_per_k_and_mole_of_atoms": 19.7, "zero_point_energy_mev_per_atom": 77.0}, "vibrations": {"method": "Our sums over the same harmonic r²SCAN+rVV10 modes and Allen–Feldman diffusivities of our DFT code, with the cells pooled. A participation ratio is 1 where all atoms share a mode's energy equally.", "known_error": "They weren't checked against measurements. In four cells of various glasses, VASP's wavenumbers agreed within about 5 cm⁻¹ (root mean square). So small a cell describes the lowest band poorly, and overstates a localised mode's participation ratio.", "columns": ["per cent of the modes", "their mean diffusivity in mm²/s", "per cent of the conductivity at 300 K", "their mean participation ratio at Γ", "per cent of the infrared intensity at Γ, by the Born charges of every cell"], "by_wavenumber_per_cm": {"0 to 100": [10.8, 0.558, 29.3, 0.37, 0.5], "100 to 200": [17.7, 0.381, 31.9, 0.43, 3.0], "200 to 300": [17.6, 0.29, 22.3, 0.43, 9.6], "300 to 400": [10.5, 0.162, 6.8, 0.32, 6.3], "400 to 500": [7.3, 0.077, 1.9, 0.15, 6.3], "500 to 600": [10.3, 0.096, 2.8, 0.18, 11.5], "600 to 700": [5.1, 0.075, 0.9, 0.09, 8.7], "700 to 800": [5.0, 0.093, 0.8, 0.09, 18.6], "800 to 900": [8.6, 0.172, 2.1, 0.15, 27.6], "900 to 1000": [6.3, 0.151, 1.1, 0.12, 6.9], "1000 to 1100": [0.8, 0.022, 0.0, 0.03, 1.1]}}, "dielectric_response": {"method": "Perturbation theory in r²SCAN+rVV10 by our DFT code, on a shifted 2×2×2 mesh, with the ions' part from the harmonic modes at Γ. One soft mode can dominate that part in a cell, so these are medians over every cell.", "known_error": "These weren't themselves checked against measurements. In 356 oxide cells both constants were a median 2% above those of a method in VASP, whose static constant erred by about 25% against measured oxides. That one was 1.6 to 1.8 times too high for five of nine films with much La or Zr, and only 0.4 to 0.6 of the four highest measured constants, those of Nb₂O₅, SrTa₂O₆, LaLuO₃ and a bismuth borate.", "electronic_dielectric_constant": 2.88, "static_dielectric_constant": 7.46, "mean_born_charges_e": {"Ga": 2.85, "Ge": 3.37, "O": -1.76, "Ta": 5.17}}, "run_times": ["r²SCAN+rVV10 relaxation, perturbation theory with a field and Allen–Feldman sums in our DFT code, 6 runs (98 to 103 atoms): 452 to 931 s each on 16 vCPUs (AMD EPYC)."]}